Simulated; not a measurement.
{"material": "amorphous SiO₂/largely crystalline HfO₂ with an oxide layer of 50% Al and 50% Dy, at 3.6×10¹⁴ cations/cm²", "family": "thinner and thicker dipole layers between amorphous silica and largely crystalline hafnia", "design": {"dopant": "Al", "codopant": "Dy", "share": 50, "cations": 4}, "added_cations_1e14_per_cm2": {"Al": 1.81, "Dy": 1.81}, "method": "Learned potentials made this structure. NEP89 quenched the two films, and PET-MAD relaxed them, and then, with every mass set to 25 u, melted the middle of the stack at 5000 K, held it at 3200 K for 4.5 ps, cooled it to 1400 K in 9 ps and then to 100 K, and relaxed it. r²SCAN in our DFT code at 500 eV (PAW, Γ point, dipole correction) then relaxed it for up to 12 steps, towards 0.12 eV/Å. Atoms tagged 0 stayed where the potentials put them, and those tagged 2 moved as one body. The undoped stacks' and crystalline oxides' values were calculated beforehand in our DFT code, with the same PAW files. A threshold shift is the vacuum step of a blank, which is the same stack with a layer of HfO₂, less this stack's. The learned potential is poor for open 4f shells, so it melted Y in place of Dy, and only the DFT relaxation tells the two apart. There Dy is trivalent, with its 4f electrons held in the core, so their levels are left out of the gap. The blank's layer has as many cations as this one. What HSE06 adds to the blank is taken from a blank with eight. No cell was tested for whether bonds still join the silica to the hafnia.", "check_against_measurements": "At this dose the method failed its check. With La, Al and Y, mean shifts from the blank were 0.165 V off, where predicting no shift gives 0.166, though the three came out in the measured order. From the stack with no layer, which wasn't the check's zero, they were 0.05 V off. The measured values were interpolated or scaled from other doses, and the other elements and quantities are unchecked at this one. Measured with Al alone, in other stacks: +40 mV for each 10¹⁴/cm² (Suarez-Segovia et al., IEEE Electron Device Letters), and +0.12 V for 0.56 nm of its oxide (Zheng et al., IEEE Transactions on Electron Devices, 2022). Measured with Dy alone, in other stacks: about −0.25 V from a 1 nm cap, of which an unknown share reached the interface (Van Elshocht et al., Journal of Vacuum Science and Technology B 27, 209, 2009).", "limits": "There is no silicon channel, gate metal or fixed charge, and the layer was put at the interface by hand. The potentials have no explicit long-range electrostatics. PET-MAD's energies favour large dipoles more than r²SCAN's do, so it probably exaggerates differences between layers. The slab's free faces can set its gap. The melt's height is fixed by an assumed volume for each oxide, which the added thickness mostly repeats.", "note": "This is one small glass. Its step scatters from glass to glass by 0.6 to 1.2 V, depending on the layer, so only the mean of many is a prediction. A state's shares are as our DFT code divides it among the atoms, and another division would give other shares.", "caution": "Some of these results are doubtful; see the notes after them.", "zero_of_the_shifts": "The blank only adds HfO₂ to HfO₂, which should shift nothing, yet its vacuum step lies 0.21 ± 0.05 V from that of the stack with no layer, for an unknown cause. So the zero of these shifts is unsure by about that much, and those from the blank were mostly more negative than the measured ones. This layer's mean shift is negative from the blank and positive from the stack with no layer, so the calculation doesn't show which way it moves a threshold.", "threshold_shift_of_all_cells_V": {"mean": -0.112, "standard_error": 0.088, "cells": 124, "mean_from_the_stack_with_no_layer": 0.103}, "r2SCAN": {"vacuum_step_hafnia_less_silica_eV": -0.954, "slab_gap_eV": 4.282, "highest_filled_state_shares": {"O": 0.95, "Si": 0.0, "Hf": 0.05, "Al": 0.0, "Dy": 0.0}, "lowest_empty_state_shares": {"O": 0.41, "Si": 0.0, "Hf": 0.57, "Al": 0.01, "Dy": 0.01}, "threshold_shift_V": 0.147, "largest_force_left_eV_per_angstrom": 0.089, "dopants": {"Al": {"effective_coordination_number": 3.9, "oxygen_bond_angstrom": 1.771, "share_of_its_oxygens_on_Si": 0.12, "share_of_its_oxygens_on_Hf": 0.88}, "Dy": {"effective_coordination_number": 5.6, "oxygen_bond_angstrom": 2.263, "share_of_its_oxygens_on_Si": 0.08, "share_of_its_oxygens_on_Hf": 0.92}}, "Si_O_Si_bridges": 42, "oxygens_on_one_Si": 11, "O_O_bonds": 0}, "HSE06_on_that_structure": {"vacuum_step_hafnia_less_silica_eV": -1.056, "slab_gap_eV": 5.322}, "structure_from_the_learned_potentials": {"cell_angstrom": [10.5, 10.5, 28.0], "elements": "O Si Si O O Si Si O O Si O O Si O O O O O Si O O O O O O O O O Si O O Si O O O Si Si O O O Si O O O Si O O Si O O Si Si Si O Si O O O O Si O O Si Si Si O Si Si O O O O Hf Hf O Hf Hf O O O Hf Hf O O O O O O O O O O Hf O O O Hf Hf Hf O O O O O O Hf O Hf O O O O O O O O O Hf Hf Hf O O O Hf O O O Hf O O Hf Hf Hf O O Hf O O Hf O O Hf O Hf Al O Dy Dy O O O O O Al", "tags": "1000101111101001001100001010101011101111000010000101110001101010001001101211121122121222121222211212211122211212112222212111111212112122221111221111111111", "positions_angstrom": [[10.171, 0.074, 10.071], [2.773, 7.508, 6.201], [5.548, 6.995, 7.005], [3.584, 1.217, 7.946], [2.954, 1.475, 10.552], [3.217, 6.475, 8.712], [9.789, 4.94, 12.372], [2.164, 2.09, 13.108], [7.373, 0.143, 9.868], [6.13, 9.962, 10.629], [8.531, 2.47, 9.23], [2.497, 7.604, 7.801], [2.645, 0.947, 12.088], [8.548, 8.969, 6.043], [0.393, 4.509, 6.78], [9.927, 8.886, 12.139], [6.854, 7.806, 7.517], [10.115, 5.268, 9.143], [4.148, 1.252, 9.488], [3.07, 6.646, 10.281], [9.142, 8.653, 8.614], [6.147, 5.694, 6.244], [2.276, 0.732, 5.814], [8.913, 0.657, 7.581], [0.237, 4.4, 13.568], [10.33, 0.14, 5.436], [1.356, 10.489, 12.015], [8.212, 4.478, 7.487], [10.266, 10.442, 11.713], [4.796, 1.503, 5.664], [9.689, 3.793, 11.214], [2.027, 4.667, 6.734], [2.505, 4.564, 11.731], [9.352, 0.997, 12.519], [5.366, 2.295, 9.939], [0.05, 9.358, 9.034], [5.841, 3.848, 9.7], [4.801, 10.272, 9.785], [7.449, 2.475, 13.837], [1.81, 7.713, 12.539], [6.69, 4.342, 6.944], [7.545, 0.778, 5.32], [4.416, 7.71, 6.049], [2.776, 3.269, 6.324], [8.453, 1.135, 13.912], [5.593, 3.934, 8.087], [2.401, 5.958, 5.766], [9.656, 5.201, 7.596], [9.346, 6.672, 6.985], [6.217, 9.129, 11.898], [8.824, 0.057, 6.048], [3.692, 5.543, 11.283], [0.479, 7.77, 11.567], [0.794, 8.248, 10.023], [1.202, 10.078, 6.141], [2.55, 5.073, 8.222], [4.798, 6.534, 8.366], [10.321, 6.315, 11.695], [4.88, 4.754, 10.59], [6.364, 1.635, 6.077], [7.327, 4.435, 10.064], [6.475, 1.238, 7.659], [8.897, 3.964, 9.838], [3.366, 1.736, 6.431], [7.773, 1.135, 8.643], [0.888, 9.844, 7.732], [2.994, 7.152, 13.447], [8.456, 7.984, 7.309], [6.737, 3.186, 5.832], [4.204, 6.389, 12.574], [3.968, 0.255, 12.682], [1.851, 8.677, 5.548], [6.245, 0.332, 17.125], [4.566, 2.278, 22.254], [4.705, 1.436, 17.836], [8.166, 8.68, 18.609], [1.085, 8.936, 18.561], [2.814, 1.129, 22.678], [2.682, 10.17, 19.014], [10.037, 7.604, 18.497], [2.812, 10.195, 21.151], [6.318, 10.193, 21.149], [8.309, 5.139, 12.952], [4.565, 3.53, 20.672], [3.137, 0.045, 15.571], [6.317, 8.821, 22.619], [9.815, 8.82, 22.63], [8.076, 8.782, 20.668], [2.65, 5.855, 14.425], [2.813, 6.382, 22.679], [5.778, 9.222, 15.981], [4.565, 0.806, 20.863], [9.813, 4.94, 21.155], [8.065, 6.058, 20.859], [6.316, 1.128, 22.677], [3.866, 8.089, 14.379], [9.596, 0.805, 17.07], [4.565, 7.528, 22.251], [2.169, 3.954, 13.516], [1.057, 8.782, 20.668], [8.067, 3.532, 20.67], [6.422, 4.392, 18.924], [4.024, 5.352, 16.813], [0.986, 5.214, 17.119], [1.064, 0.809, 20.862], [2.812, 4.941, 21.157], [4.564, 6.055, 20.864], [0.973, 3.738, 18.551], [7.744, 7.137, 17.463], [6.316, 3.57, 22.625], [9.162, 6.566, 15.306], [8.067, 0.809, 20.859], [8.266, 9.768, 16.843], [8.601, 4.377, 16.727], [1.064, 3.531, 20.675], [2.811, 8.821, 22.619], [6.315, 6.38, 22.678], [8.067, 2.276, 22.253], [6.315, 4.942, 21.154], [4.746, 5.494, 14.98], [4.566, 8.78, 20.668], [4.318, 3.712, 14.013], [10.049, 2.36, 18.284], [4.58, 10.01, 14.444], [6.166, 4.08, 15.585], [9.72, 10.082, 19.02], [9.698, 4.822, 19.026], [8.066, 7.528, 22.25], [7.646, 1.762, 17.543], [9.811, 3.568, 22.629], [8.129, 3.466, 18.489], [2.818, 0.749, 17.339], [1.062, 7.529, 22.252], [2.738, 4.882, 19.022], [9.812, 6.376, 22.68], [9.815, 10.19, 21.153], [9.815, 1.125, 22.68], [1.062, 6.057, 20.864], [9.549, 6.132, 17.228], [7.685, 10.239, 14.129], [6.518, 9.894, 18.91], [7.908, 4.99, 14.846], [2.815, 3.571, 22.63], [1.064, 2.275, 22.257], [2.55, 5.985, 17.555], [0.899, 10.388, 17.078], [4.51, 3.615, 18.316], [7.626, 8.344, 15.168], [9.466, 1.382, 15.19], [5.512, 1.198, 15.258], [2.33, 2.653, 17.556], [2.257, 7.643, 17.718], [6.491, 6.437, 14.699], [5.806, 2.71, 14.517]]}, "structure_after_r2SCAN": {"cell_angstrom": [10.5, 10.5, 28.0], "elements": "O Si Si O O Si Si O O Si O O Si O O O O O Si O O O O O O O O O Si O O Si O O O Si Si O O O Si O O O Si O O Si O O Si Si Si O Si O O O O Si O O Si Si Si O Si Si O O O O Hf Hf O Hf Hf O O O Hf Hf O O O O O O O O O O Hf O O O Hf Hf Hf O O O O O O Hf O Hf O O O O O O O O O Hf Hf Hf O O O Hf O O O Hf O O Hf Hf Hf O O Hf O O Hf O O Hf O Hf Al O Dy Dy O O O O O Al", "tags": "1000101111101001001100001010101011101111000010000101110001101010001001101211121122121222121222211212211122211212112222212111111212112122221111221111111111", "positions_angstrom": [[10.184, 0.096, 10.047], [2.773, 7.508, 6.201], [5.548, 6.995, 7.005], [3.584, 1.217, 7.946], [2.95, 1.516, 10.532], [3.217, 6.475, 8.712], [9.813, 5.022, 12.382], [2.252, 2.242, 13.073], [7.373, 0.14, 9.854], [6.136, 9.901, 10.571], [8.539, 2.472, 9.245], [2.497, 7.604, 7.801], [2.654, 1.043, 12.083], [8.548, 8.969, 6.043], [0.393, 4.509, 6.78], [9.947, 8.958, 12.122], [6.854, 7.806, 7.517], [10.115, 5.268, 9.143], [4.152, 1.274, 9.486], [3.103, 6.703, 10.274], [9.142, 8.653, 8.614], [6.147, 5.694, 6.244], [2.276, 0.732, 5.814], [8.913, 0.657, 7.581], [0.252, 4.498, 13.587], [10.33, 0.14, 5.436], [1.325, 10.639, 12.05], [8.212, 4.478, 7.487], [10.255, 10.517, 11.693], [4.796, 1.503, 5.664], [9.665, 3.857, 11.248], [2.027, 4.667, 6.734], [2.516, 4.702, 11.764], [9.303, 1.064, 12.456], [5.359, 2.323, 9.946], [0.05, 9.358, 9.034], [5.833, 3.874, 9.709], [4.805, 10.297, 9.768], [7.306, 2.581, 13.552], [1.85, 7.881, 12.493], [6.69, 4.342, 6.944], [7.545, 0.778, 5.32], [4.416, 7.71, 6.049], [2.776, 3.269, 6.324], [8.333, 1.313, 13.782], [5.593, 3.934, 8.087], [2.401, 5.958, 5.766], [9.656, 5.201, 7.596], [9.346, 6.672, 6.985], [6.243, 8.96, 11.755], [8.824, 0.057, 6.048], [3.731, 5.637, 11.306], [0.499, 7.842, 11.559], [0.813, 8.271, 10.007], [1.202, 10.078, 6.141], [2.55, 5.073, 8.222], [4.798, 6.534, 8.366], [10.39, 6.373, 11.701], [4.892, 4.79, 10.623], [6.364, 1.635, 6.077], [7.325, 4.452, 10.06], [6.475, 1.238, 7.659], [8.894, 3.977, 9.855], [3.366, 1.736, 6.431], [7.773, 1.135, 8.643], [0.888, 9.844, 7.732], [3.017, 7.34, 13.419], [8.456, 7.984, 7.309], [6.737, 3.186, 5.832], [4.238, 6.535, 12.575], [3.966, 0.319, 12.677], [1.851, 8.677, 5.548], [6.206, 0.767, 17.125], [4.548, 2.781, 22.227], [4.669, 1.891, 17.808], [8.151, 9.155, 18.599], [1.077, 9.411, 18.528], [2.797, 1.633, 22.651], [2.648, 10.678, 18.985], [10.025, 8.095, 18.458], [2.795, 10.699, 21.124], [6.3, 10.697, 21.122], [8.346, 5.306, 12.964], [4.547, 4.034, 20.645], [3.08, 0.359, 15.579], [6.3, 9.324, 22.592], [9.798, 9.324, 22.603], [8.058, 9.286, 20.64], [2.641, 6.053, 14.388], [2.795, 6.886, 22.652], [5.719, 9.576, 16.081], [4.548, 1.31, 20.836], [9.795, 5.444, 21.128], [8.047, 6.562, 20.832], [6.298, 1.632, 22.65], [3.886, 8.275, 14.371], [9.543, 1.253, 17.016], [4.547, 8.032, 22.224], [2.199, 4.091, 13.543], [1.039, 9.286, 20.64], [8.05, 4.036, 20.643], [6.408, 4.859, 18.882], [4.032, 5.743, 16.769], [0.99, 5.692, 17.1], [1.046, 1.313, 20.835], [2.794, 5.445, 21.13], [4.546, 6.559, 20.837], [0.96, 4.208, 18.52], [7.749, 7.596, 17.446], [6.299, 4.074, 22.598], [9.172, 6.995, 15.288], [8.05, 1.313, 20.832], [8.207, 10.218, 16.83], [8.571, 4.847, 16.729], [1.046, 4.035, 20.648], [2.793, 9.325, 22.592], [6.297, 6.884, 22.651], [8.05, 2.78, 22.226], [6.297, 5.446, 21.127], [4.757, 5.78, 14.928], [4.548, 9.284, 20.64], [4.302, 3.958, 14.01], [10.033, 2.847, 18.184], [4.538, 10.259, 14.527], [6.231, 4.374, 15.43], [9.687, 10.573, 18.983], [9.685, 5.3, 18.997], [8.049, 8.032, 22.223], [7.606, 2.216, 17.531], [9.793, 4.072, 22.602], [8.111, 3.917, 18.472], [2.79, 1.21, 17.3], [1.044, 8.033, 22.224], [2.733, 5.358, 18.99], [9.794, 6.88, 22.652], [9.798, 10.694, 21.126], [9.797, 1.629, 22.653], [1.045, 6.56, 20.836], [9.56, 6.591, 17.221], [7.533, 10.439, 14.044], [6.498, 10.368, 18.912], [7.924, 5.427, 14.846], [2.797, 4.075, 22.603], [1.046, 2.779, 22.23], [2.575, 6.442, 17.514], [0.859, 10.857, 17.05], [4.491, 4.058, 18.329], [7.569, 8.679, 15.256], [9.286, 1.664, 15.096], [5.464, 1.516, 15.24], [2.302, 3.116, 17.511], [2.253, 8.098, 17.716], [6.474, 6.802, 14.705], [5.811, 2.975, 14.401]]}, "notes_on_the_results": {"known_limit": "Where our DFT code holds a lanthanide's 4f shell in the core, it uses pslibrary's PAW files with an added f projector. That projector was set by agreement with VASP, so a repeat in VASP isn't wholly independent. "}, "run_times": ["melt and quench of 2 cells with the learned potential PET-MAD, 64 runs (154 atoms): 1,965 to 4,939 s each on 4 vCPUs (AMD EPYC, Intel Xeon).", "r²SCAN relaxation in our DFT code, 126 runs (154 atoms): 100 to 594 s each on 16 vCPUs (AMD EPYC, Intel Xeon).", "HSE06 single point in our DFT code, 4 runs (154 atoms): 413 to 609 s each on 16 vCPUs (AMD EPYC)."]}